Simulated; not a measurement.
{"property": "formation energy and charge levels of a defect in a 2D semiconductor or insulator", "host": "monolayer WS₂ (2H)", "formula": "WS2", "defect": "Mo on a site of W beside an adatom of H", "symbol": "Mo_W–H_ad", "series": ["Atoms on a site of W, beside an adatom of H, in monolayer WS₂, with what is put in changing", "Monolayers with Mo on the site of a cation beside H as an adatom, with the host changing"], "method": "Plane-wave PAW DFT in our DFT code, on a free-standing monolayer that repeats only in its plane, with no symmetry and no vibrations. r²SCAN+rVV10 made 103 rough relaxations in a cell of 48 sites at one k-point, from different sites, remade bonds, random moves and net spins, and from the lowest neutral shapes among 120 relaxations in the learned potential PET-MAD and in another. r²SCAN+rVV10 relaxed the lowest few at each charge in the main cell of 108 sites at Γ, and HSE06, which has no dispersion here, relaxed the lowest few of those, and each charge's shape at the next. r²SCAN+rVV10 also tried HSE06's lowest. rev-vdW-DF2 relaxed only r²SCAN+rVV10's lowest, or failing that HSE06's. Each of these three functionals has its own lattice, which is held. Forces were brought under 0.025 eV/Å. The charges from −2 to +2 were tried. The screened hybrid is a single point on HSE06's structure. It is r²SCAN with a share of exact exchange that follows the sheet's calculated screening, from 7% at short range to 100% at long range. Spin–orbit coupling is only in the values that name it, which are single points with any moment along the normal. Each listed charge's lowest state in the main cell was tested by our DFT code's search for lower electronic states. A charged cell is corrected to a lone defect by our own form of the dielectric-slab correction (after Komsa and others, Phys. Rev. X 4, 031044), with r²SCAN+rVV10's static polarisabilities and the far atoms' potentials.", "lab_check_and_known_error": "This kind missed its lab check for levels, sites and ionisation energies, and passed it for the type of doping. The levels were measured by tunnelling in Mo and W dichalcogenides on substrates, while these sheets are free, and are themselves uncertain by 0.1 to 0.35 eV. With spin–orbit shifts added, HSE06's one-electron levels missed 21 measured depths by 0.30 eV on average (14% of the gap, against a mark of 10%), mostly by being shallower, and ordered 87% of clearly different pairs rightly. Its charge transition levels missed 12 by 0.29 eV (15%), the screened hybrid's by 0.27 (14%), and both ordered only 55% rightly. HSE06 had the measured type of doping in 24 of 26 cases, and the site, shape or spin in 10 of 14, some of them measured on thicker crystals, and two hosts' ionisation energies missed by 3% on average. Before doubtful measurements were set aside those were 25 of 29, 10 of 15 and, for three hosts, 6%. No formation energy was checked against a measurement. In r²SCAN+rVV10, and mostly in Mo and W dichalcogenides, a cell about twice as large moved formation energies and levels by 0.02 eV on average (under 1% of the mean energy or gap), though a shallow carrier's can move by 0.2. In that functional VASP repeated 49 formation energies to 0.02 eV on average (0.7% of their mean size), and 99 levels to under 0.01 eV (0.3% of the gap). In 59 cases from across this kind, a search with three times the starts found an HSE06 state that was over 0.1 eV lower (4% of a typical gap) at 10 of 195 charges, by up to 0.85 eV, though at none in a Mo or W dichalcogenide.", "definitions": "A defect counts as named while its guests stay near their sites and no other atom leaves its own by most of a bond. Other defects of the same atoms, such as swaps, weren't searched in full. Charge transition levels are thermodynamic, between the lowest shapes and spins found at each charge, and include the weakly screened energy of charging a sheet in vacuum. Of the band gaps, only the screened hybrid's and G₀W₀'s have that energy too, so a level just beyond another method's edge (a negative depth) can be inside a free sheet's gap. The screened hybrid's depths can be a few tenths of an eV too large, as its gap is mostly wider than G₀W₀'s and lacks spin–orbit coupling. A substrate or a dielectric would narrow the gap, and make donors and acceptors shallower. A carrier spreads over the cell if its mean weight on the outer half of the atoms is over 60% of that on all. A charge that is only such a carrier isn't counted, and a method that doesn't hold a charge has no value for its levels. A defect that is positive at mid-gap acts as a donor, and one that is negative as an acceptor, while a neutral one may still be a deep trap. There two charges are given where a level lies within 0.1 eV, and a neutral defect's spread carrier counts as given up. The screening length is 2π times the in-plane polarisability. One-electron levels are Kohn–Sham eigenvalues above that method's valence band, aligned by the far atoms with no charge correction. They're among the ten bands on either side of the last filled one, less those that spread over the cell. Without spin or spin–orbit coupling each holds two electrons. HSE06's solid reservoirs have r²SCAN+rVV10's cells, which are scaled to its own minimum unless they hold layers, chains or molecules. In a limit that is rich in one of the host's elements, the monolayer sets the other's, and no further compound is considered. A method in which the monolayer is unstable against its elements has no such limits. Heights count from the bent sheet, and nearest atoms are in Å from the defect's middle, with z along the normal. Moments are Hirshfeld's. A small v is a vacancy.", "notes": ["At the charge +2, r²SCAN+rVV10 didn't hold a further hole at the defect.", "At the charge -2, r²SCAN+rVV10 didn't hold a further electron at the defect."], "host_values": {"lattice_constants_Å": {"HSE06": [3.159], "r²SCAN+rVV10": [3.17], "rev-vdW-DF2": [3.173]}, "bonds_in_HSE06_Å": {"W–S": [2.4]}, "band_gap_eV": {"HSE06": 2.36, "screened hybrid": 2.93, "r²SCAN+rVV10": 1.97, "rev-vdW-DF2": 1.86, "r²SCAN+rVV10 with spin–orbit coupling": 1.71, "G₀W₀ from r²SCAN, on HSE06's structure": 2.7}, "valence_band_from_the_vacuum_eV": {"HSE06": -6.11, "screened hybrid": -6.43, "r²SCAN+rVV10": -5.95, "rev-vdW-DF2": -5.93, "r²SCAN+rVV10 with spin–orbit coupling": -5.72}, "static_screening_length_in_r²SCAN+rVV10_Å": 37.7, "formation_energy_eV_per_formula_unit": {"HSE06": -2.74, "r²SCAN+rVV10": -2.55, "rev-vdW-DF2": -2.49}}, "formation_energy_when_neutral_eV": {"from bcc Mo, H₂ gas and bcc W": {"HSE06": 1.48, "r²SCAN+rVV10": 1.41, "rev-vdW-DF2": 1.5}, "on the two limits": "They are lower bounds, since a guest's own compounds with the host's elements may form first, which can raise them by several eV.", "W-rich, with Mo from bcc Mo and H from H₂ gas": {"HSE06": 1.48, "r²SCAN+rVV10": 1.41, "rev-vdW-DF2": 1.5}, "S-rich, with Mo from bcc Mo and H from H₂ gas": {"HSE06": -1.26, "r²SCAN+rVV10": -1.13, "rev-vdW-DF2": -0.99}}, "energy_to_part_it_into_its_two_neutral_defects_eV": {"HSE06": 0.25, "r²SCAN+rVV10": 0.21, "rev-vdW-DF2": 0.17}, "charge_with_the_Fermi_level_at_mid_gap": {"HSE06": "0", "screened hybrid": "0", "r²SCAN+rVV10": "0", "rev-vdW-DF2": "0"}, "charges_stable_within_the_gap": {"HSE06": [1, 0, -1], "screened hybrid": [1, 0, -1]}, "charge_transition_levels": [{"transition": "(+1/0)", "caution": "Some of these results are doubtful; see the notes after them.", "from_the_vacuum_eV": {"HSE06": -5.03, "screened hybrid": -5.09, "r²SCAN+rVV10": -5.08, "rev-vdW-DF2": -5.12, "r²SCAN+rVV10 with spin–orbit coupling": -5.08}, "above_the_valence_band_eV": {"HSE06": 1.08, "screened hybrid": 1.35, "r²SCAN+rVV10": 0.87, "rev-vdW-DF2": 0.8, "r²SCAN+rVV10 with spin–orbit coupling": 0.64}, "below_the_conduction_band_eV": {"HSE06": 1.28, "screened hybrid": 1.58, "r²SCAN+rVV10": 1.1, "rev-vdW-DF2": 1.06, "r²SCAN+rVV10 with spin–orbit coupling": 1.07}, "notes_on_the_results": {"caution": ["At the charge +1 the same atoms were 0.2 eV lower as another defect, in r²SCAN+rVV10's rough search, which isn't counted."]}}, {"transition": "(0/-1)", "from_the_vacuum_eV": {"HSE06": -4.04, "screened hybrid": -4.06, "r²SCAN+rVV10": -4.1, "rev-vdW-DF2": -4.31, "r²SCAN+rVV10 with spin–orbit coupling": -4.1}, "above_the_valence_band_eV": {"HSE06": 2.07, "screened hybrid": 2.37, "r²SCAN+rVV10": 1.85, "rev-vdW-DF2": 1.62, "r²SCAN+rVV10 with spin–orbit coupling": 1.62}, "below_the_conduction_band_eV": {"HSE06": 0.29, "screened hybrid": 0.56, "r²SCAN+rVV10": 0.12, "rev-vdW-DF2": 0.25, "r²SCAN+rVV10 with spin–orbit coupling": 0.09}}], "agreement_of_the_methods": "HSE06, r²SCAN+rVV10 and rev-vdW-DF2 agree on the sign of the formation energy from the elements, and span 0.09 eV, or 6% of the largest. HSE06, screened hybrid, r²SCAN+rVV10 and rev-vdW-DF2 agree on its charge at mid-gap. From the vacuum, the 4 functionals' (+1/0) levels span 0.09 eV, or 4% of HSE06's gap. From the vacuum, the 4 functionals' (0/-1) levels span 0.27 eV, or 11% of HSE06's gap.", "states": [{"charge": 1, "method": "HSE06", "net_spin_μB": 0, "structure": "One Mo lies 0.05 Å sideways from a site of W, with 6 S at 2.36, 2.39 (×4) and 2.41 Å and 6 W at 3.13 (×2), 3.16 (×2) and 3.25 (×2) Å. One H lies 1.25 Å beyond the sheet's outer plane of atoms, in line with a site of S along the normal, with 1 S at 1.35 Å. The Mo and the H are 3.39 Å apart.", "Bader_charges_e": ["Mo +1.25", "H +0.11"], "one_electron_levels_in_the_gap_eV": {"HSE06": ["2.19: empty, 63% on W, 21% on S, 15% on Mo", "2.33: empty, 46% on S, 34% on W, 11% on Mo, 9% on H"], "r²SCAN+rVV10 with spin–orbit coupling": ["1.54 (×2): empty", "1.59 (×2): empty"]}, "charge_correction_eV": 0.83, "nearest_atoms": ["Mo 0.83 0.48 0.03", "H -0.83 -0.48 2.82", "S -0.79 -0.46 1.46", "S -0.79 -0.46 -1.49", "S 0.79 2.28 -1.54", "S 2.37 -0.45 -1.54", "S 0.80 2.31 1.57", "S 2.40 -0.46 1.57", "W 3.95 0.45 0.01", "W 2.37 3.20 0.01", "W -0.79 3.19 0.01", "W 2.37 -2.28 0.01", "W -2.42 0.48 0.02", "W -0.80 -2.33 0.02", "S -2.39 -3.22 1.57", "S -3.98 -0.46 1.57", "S -2.38 2.30 1.57", "S 0.80 -3.21 1.57"]}, {"charge": 0, "method": "HSE06", "net_spin_μB": 1, "structure": "One Mo lies 0.08 Å along the normal and 0.06 Å sideways from a site of W, with 6 S at 2.38 (×3), 2.40 (×2) and 2.70 Å and 6 W at 3.12 (×2), 3.16 (×2) and 3.22 (×2) Å. One H lies 1.09 Å beyond the sheet's outer plane of atoms, leaning from its nearest atom, with 1 S at 1.38 Å. The Mo and the H are 4.08 Å apart.", "largest_moments_μB": ["Mo 0.67", "S 0.12", "H 0.08"], "Bader_charges_e": ["Mo +1.22", "H +0.03"], "one_electron_levels_in_the_gap_eV": {"HSE06": ["0.50: up, filled, 37% on Mo, 36% on S, 18% on W, 9% on H", "2.05: down, empty, 37% on S, 27% on Mo, 26% on W, 10% on H"], "r²SCAN+rVV10 with spin–orbit coupling": ["0.47: filled", "1.37: empty"]}, "nearest_atoms": ["Mo 1.31 0.75 -0.07", "H -1.31 -0.75 2.68", "S -0.43 -0.25 1.74", "S -0.33 -0.19 -1.49", "S 1.25 2.58 -1.59", "S 2.86 -0.21 -1.59", "S 1.27 2.54 1.54", "S 2.84 -0.17 1.54", "S -1.93 -2.95 1.59", "S -3.52 -0.19 1.59", "W -0.34 -2.02 0.06", "W -1.91 0.72 0.06", "W 4.42 0.72 -0.02", "W 2.83 3.47 -0.02", "W -0.32 3.46 0.01", "W 2.83 -2.01 0.01", "S 1.27 -2.93 1.59", "S -1.90 2.57 1.59", "W -3.49 -2.02 0.02"], "next_states_found": [{"higher_by_eV": {"HSE06": 0.22}, "net_spin_μB": 1, "structure": "One Mo lies on a site of W, with 6 S at 2.40 (×4), 2.41 and 2.43 Å and 6 W at 3.16 (×4), 3.17 and 3.21 Å. One H lies 1.10 Å beyond the sheet's outer plane of atoms, leaning from its nearest atom, with 1 S at 1.40 Å. The Mo and the H are 3.07 Å apart."}, {"higher_by_eV": {"HSE06": 0.48}, "net_spin_μB": 1, "structure": "One Mo lies 0.17 Å sideways from a site of W, with 6 S at 2.37 (×2), 2.40 and 2.42 (×3) Å and 6 W at 3.02, 3.06, 3.10, 3.25, 3.31 and 3.45 Å. One H lies 1.21 Å beyond the sheet's outer plane of atoms, in line with a site of S along the normal, with 1 S at 1.35 Å. The Mo and the H are 3.46 Å apart."}]}, {"charge": -1, "method": "HSE06", "net_spin_μB": 0, "structure": "One Mo lies 0.15 Å along the normal from a site of W, with 6 S at 2.35, 2.37 (×2), 2.40 (×2) and 2.85 Å and 6 W at 3.13 (×2), 3.15 (×2) and 3.19 (×2) Å. One H lies 1.09 Å beyond the sheet's outer plane of atoms, leaning from its nearest atom, with 1 S at 1.41 Å. The Mo and the H are 4.25 Å apart.", "Bader_charges_e": ["Mo +1.15", "H -0.06"], "one_electron_levels_in_the_gap_eV": {"HSE06": ["1.26: filled, 39% on Mo, 34% on S, 19% on W, 8% on H"], "r²SCAN+rVV10 with spin–orbit coupling": ["1.08 (×2): filled"]}, "charge_correction_eV": 0.78, "nearest_atoms": ["Mo 1.37 0.79 -0.14", "H -1.37 -0.79 2.70", "S -0.41 -0.23 1.84", "S 2.88 -0.11 1.50", "S 1.35 2.55 1.50", "S -0.28 -0.16 -1.52", "S 1.33 2.64 -1.62", "S 2.95 -0.17 -1.62", "S -1.85 -2.91 1.60", "S -3.44 -0.15 1.60", "W -1.81 0.74 0.09", "W -0.27 -1.94 0.09", "W 2.91 3.51 -0.04", "W 4.49 0.76 -0.04", "W -0.23 3.50 -0.01", "W 2.92 -1.95 -0.01", "W -3.42 -1.97 0.04", "S 1.36 -2.87 1.59", "S -1.80 2.61 1.59"], "next_states_found": [{"higher_by_eV": {"HSE06": 0.24}, "net_spin_μB": 0, "structure": "One Mo lies 0.06 Å along the normal from a site of W, with 6 S at 2.40 (×4) and 2.44 (×2) Å and 6 W at 3.08, 3.14 and 3.19 (×4) Å. One H lies 1.12 Å beyond the sheet's outer plane of atoms, leaning from its nearest atom, with 1 S at 1.42 Å. The Mo and the H are 3.06 Å apart."}]}], "lowest_neutral_shapes_of_the_search": [{"method": "r²SCAN+rVV10, roughly, in the small cell", "above_the_lowest_eV": 0.0, "net_spin_μB": 1, "structure": "One Mo lies 0.07 Å along the normal and 0.06 Å sideways from a site of W, with 6 S at 2.39 (×3), 2.41 (×2) and 2.68 Å and 6 W at 3.13 (×2), 3.17 (×2) and 3.23 (×2) Å. One H lies 1.09 Å beyond the sheet's outer plane of atoms, leaning from its nearest atom, with 1 S at 1.40 Å. The Mo and the H are 4.08 Å apart."}, {"method": "r²SCAN+rVV10, roughly, in the small cell", "above_the_lowest_eV": 0.18, "net_spin_μB": 1, "structure": "One Mo lies on a site of W, with 6 S at 2.41 (×4), 2.42 and 2.44 Å and 6 W at 3.17 (×4), 3.18 and 3.22 Å. One H lies 1.10 Å beyond the sheet's outer plane of atoms, leaning from its nearest atom, with 1 S at 1.41 Å. The Mo and the H are 3.08 Å apart."}, {"method": "r²SCAN+rVV10, roughly, in the small cell", "above_the_lowest_eV": 0.36, "net_spin_μB": 1, "structure": "One Mo lies 0.11 Å along the normal and 0.07 Å sideways from a site of W, with 6 S at 2.38 (×3), 2.42 (×2) and 2.99 Å and 6 W at 3.12 (×2), 3.17 (×2) and 3.25 (×2) Å. One H lies 1.98 Å along the normal and 0.82 Å sideways from a site of W, with 1 S at 1.36 Å. The Mo and the H are 2.29 Å apart."}, {"method": "r²SCAN+rVV10, roughly, in the small cell", "above_the_lowest_eV": 0.66, "net_spin_μB": 1, "structure": "One Mo lies on a site of W, with 6 S at 2.41 (×4) and 2.42 (×2) Å and 6 W at 3.17 Å. One H lies 0.53 Å beyond the sheet's outer plane of atoms, leaning from its nearest atom, with 1 S at 1.35 Å. Of the host's atoms, these have drawn apart: S–W from 2.41 to 3.03 Å. The Mo and the H are 3.90 Å apart."}], "run_times": ["r²SCAN+rVV10 single point in our DFT code (48 atoms): 13 s on 4 vCPUs (AMD EPYC).", "r²SCAN+rVV10 rough relaxations of the search, up to eight in turn, in our DFT code, 19 runs (49 atoms): 89 to 3,724 s each on 4 vCPUs (AMD EPYC, Intel Xeon).", "relaxations with a learned potential, and not DFT (49 atoms): 3 s on one shared H100.", "relaxations with the learned potential PET-MAD, and not DFT (49 atoms): 90 s on 16 vCPUs (AMD EPYC).", "r²SCAN+rVV10 single point in our DFT code, 5 runs (108 to 109 atoms): 25 to 142 s each on 16 vCPUs (AMD EPYC, Intel Xeon).", "r²SCAN+rVV10 relaxation in our DFT code, 11 runs (109 atoms): 59 to 423 s each on 16 vCPUs (AMD EPYC, Intel Xeon).", "HSE06 single point in our DFT code (108 atoms): 15 s on one H200.", "HSE06 relaxation in our DFT code, 9 runs (109 atoms): 11 to 24 s each on one H200.", "HSE06 search for a lower electronic state in our DFT code, 3 runs (109 atoms): 32 to 46 s each on one H200.", "r²SCAN+rVV10 search for a lower electronic state in our DFT code, 3 runs (109 atoms): 197 to 505 s each on 16 vCPUs (AMD EPYC, Intel Xeon).", "screened hybrid single point in our DFT code (108 atoms): 26 s on one H100.", "screened hybrid single point with a search for a lower electronic state in our DFT code, 3 runs (109 atoms): 36 to 83 s each on one H200.", "rev-vdW-DF2 single point in our DFT code (108 atoms): 22 s on 16 vCPUs (AMD EPYC).", "rev-vdW-DF2 relaxation with a search for a lower electronic state in our DFT code, 3 runs (109 atoms): 49 to 117 s each on 16 vCPUs (AMD EPYC).", "r²SCAN+rVV10 spin–orbit single point in our DFT code (108 atoms): 12 s on one H200.", "r²SCAN+rVV10 spin–orbit single point with a search for a lower electronic state in our DFT code, 3 runs (109 atoms): 16 to 24 s each on one H200."]}